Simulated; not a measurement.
{"material": "amorphous Hf₄₂Ti₃₁Ta₂₇ oxide", "nominal_atomic_percent": {"Hf": 13.4, "O": 68.1, "Ta": 8.61, "Ti": 9.89}, "how_its_cells_were_made": "The learned potential PET-MAD-S 1.6 cooled 6 melts of about 98 atoms (starting temperature 4400 to 4500 K) at 97 to 290 K/ps, with its pressure corrected to DFT's, to 45% of their starting temperature, and then to 300 K in a few ps. VASP, in r²SCAN+rVV10 without spin, then relaxed each glass's atoms and volume at 0 K. Springs kept the hot anions from pairing. So fast a quench leaves more disorder than a real glass has, and the composition may really crystallise or unmix.", "cell": "Number 6 of 6. One cell's values scatter about the glass's.", "atoms_in_the_cell": {"Hf": 13, "O": 66, "Ta": 8, "Ti": 10}, "structure": {"method": "A learned potential's quench, last relaxed in r²SCAN+rVV10 by our DFT code.", "cubic_cell_side_angstrom": 10.71, "positions_angstrom": {"Hf": [[7.48, 5.24, 9.45], [2.22, 0.37, 5.84], [3.11, 3.18, 4.52], [6.21, 1.32, 3.11], [8.48, 1.28, 9.47], [10.17, 4.33, 5.1], [4.98, 4.12, 1.77], [0.26, 9.49, 7.84], [1.63, 8.93, 0.74], [5.78, 9.85, 0.04], [4.21, 6.98, 10.08], [3.07, 0.85, 2.1], [2.4, 6.13, 6.87]], "O": [[10.23, 2.26, 4.61], [7.82, 7.33, 10.03], [3.18, 6.81, 5.14], [4.53, 3.17, 8.32], [7.29, 3.23, 9.65], [6.25, 10.3, 4.19], [5.54, 8.33, 9.01], [0.67, 8.0, 4.59], [3.59, 5.44, 0.92], [9.11, 6.25, 5.81], [6.12, 5.79, 2.43], [3.19, 9.57, 5.05], [3.66, 6.49, 8.27], [6.82, 3.32, 2.27], [8.32, 0.76, 5.73], [6.77, 1.04, 0.02], [3.57, 9.03, 10.47], [2.32, 10.1, 7.65], [0.3, 10.46, 5.95], [6.86, 1.52, 7.92], [1.28, 3.85, 4.06], [0.52, 5.25, 6.5], [2.34, 9.64, 2.56], [7.19, 8.95, 6.48], [4.98, 0.16, 1.74], [4.63, 2.81, 0.32], [6.7, 4.14, 6.88], [8.14, 5.3, 0.71], [2.15, 1.34, 3.98], [8.1, 0.85, 2.74], [4.04, 4.75, 3.55], [7.58, 9.17, 1.26], [3.56, 1.87, 6.14], [6.04, 6.58, 5.2], [5.71, 5.55, 10.2], [4.11, 7.71, 2.97], [1.77, 4.37, 8.57], [4.7, 0.41, 9.41], [9.12, 3.08, 6.65], [0.54, 4.77, 0.52], [8.3, 6.86, 2.66], [8.03, 4.48, 4.48], [1.44, 7.13, 2.41], [9.66, 5.39, 8.83], [2.39, 1.66, 9.03], [9.36, 8.26, 7.94], [0.94, 7.53, 7.41], [10.35, 8.61, 1.6], [7.43, 6.43, 7.73], [9.42, 0.29, 0.21], [2.19, 0.25, 0.44], [7.53, 9.97, 9.28], [0.94, 9.53, 9.68], [10.15, 5.59, 3.4], [9.01, 9.09, 3.8], [1.12, 2.12, 6.73], [2.0, 7.07, 10.57], [9.99, 2.71, 9.64], [5.55, 7.89, 0.81], [9.59, 3.37, 2.25], [1.89, 2.56, 1.76], [9.76, 0.49, 8.04], [4.34, 2.39, 2.94], [6.18, 2.21, 4.91], [3.07, 4.32, 6.21], [0.04, 0.52, 2.49]], "Ta": [[2.76, 2.94, 7.71], [7.29, 8.41, 8.31], [10.12, 7.53, 3.22], [2.53, 8.24, 3.97], [5.61, 2.19, 9.57], [0.38, 2.33, 2.85], [9.11, 10.28, 1.85], [8.23, 4.72, 2.53]], "Ti": [[4.9, 6.37, 3.82], [7.22, 7.26, 1.07], [1.85, 5.82, 1.14], [2.82, 10.63, 9.39], [7.72, 9.89, 5.02], [0.18, 4.18, 9.56], [10.07, 1.44, 6.37], [7.23, 2.4, 6.36], [7.28, 5.58, 6.0], [10.01, 6.56, 7.38]]}}, "density": {"method": "The volume that VASP's r²SCAN+rVV10 gave after the learned potential's quench.", "known_error": "It was 4% from the measured density (root mean square) in 45 oxide glasses and dense films.", "g_per_cm3": 7.17}, "thermal_conductivity": {"method": "Calculated by the harmonic theory of Allen and Feldman, in r²SCAN+rVV10 without spin, by our plane-wave PAW DFT code. That relaxed the cell's atoms again at its volume, to 0.003 eV/Å, and found its force constants by perturbation theory, at 500 eV and Γ. They were interpolated to 4×4×4 wavevectors, with the long-ranged forces of the Born charges. A mode's diffusivity sums its couplings to the others by the heat flux, and we gave that sum's delta function a Gaussian's standard deviation of 1.2 meV, which is four spacings of the lower half of the modes. The modes have Bose–Einstein statistics, and the structure is frozen at every temperature. Anharmonicity, the long free paths of sound waves, any electrons' heat and a film's interfaces are left out.", "known_error": "It usually reads low, and it failed its check on films. For about 55 bulk oxide glasses at room temperature, it gave a median 0.8 of the measured value, and 0.65 to 1.1 for eight in ten. About a quarter of those were measured as diffusivities, which we multiplied by our own heat capacities. For 19 oxide and nitride films the median was 0.8 too, but that range was 0.5 to 1.6, and it predicted the changes between one laboratory's films no better than assuming none. In–Zn and In–Ga–Zn oxides read 0.45 to 0.75, and no oxide of Hf or Zr could be checked. Other temperatures are nearly unchecked, and the cold values can be much lower still, as Si₃N₄'s was at 100 K.", "cautions": ["Some of these results are doubtful; see the notes after them."], "at_300_k_w_per_m_k": 0.772, "along_x_y_and_z_at_300_k_w_per_m_k": [0.744, 0.802, 0.769], "by_temperature_w_per_m_k": {"100 K": 0.374, "150 K": 0.516, "200 K": 0.626, "250 K": 0.709, "300 K": 0.772, "400 K": 0.854, "500 K": 0.902, "600 K": 0.932}, "notes_on_the_results": {"cautions": ["In this cell, some interpolated modes away from Γ are imaginary, and are left out."]}}, "dielectric_response": {"method": "Perturbation theory in r²SCAN+rVV10 by our DFT code, on a shifted 2×2×2 mesh, with the ions' part from the harmonic modes at Γ. One soft mode can dominate that part in a cell.", "known_error": "These weren't themselves checked against measurements. In 356 oxide cells both constants were a median 2% above those of a method in VASP, whose static constant erred by about 25% against measured oxides. That one was 1.6 to 1.8 times too high for five of nine films with much La or Zr, and only 0.4 to 0.6 of the four highest measured constants, those of Nb₂O₅, SrTa₂O₆, LaLuO₃ and a bismuth borate.", "electronic_dielectric_constant": 4.55, "static_dielectric_constant": 21.5, "mean_born_charges_e": {"Hf": 5.22, "O": -2.53, "Ta": 6.4, "Ti": 4.77}}, "notes_on_the_results": {"remarks": ["1 of the 6 melts showed Bragg peaks at first, and ended amorphous only when cooled again, faster."]}, "run_times": ["r²SCAN+rVV10 relaxation, perturbation theory with a field and Allen–Feldman sums in our DFT code (97 atoms): 665 s on 16 vCPUs (AMD EPYC)."]}